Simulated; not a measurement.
{"formula": "Hf2Cu2Be15", "space_group": "R-3m", "property": "orbital make-up of the electronic states", "method": {"name": "r²SCAN, with Löwdin's projections of the states", "program": "our DFT code", "known_error": "In our tests on 61 crystals, our DFT code and VASP agreed within 0.05 eV on a centre and 1 point on a share nine times in ten, but another choice of orbitals often changes a share by 10 to 60% of itself, and typically moves a centre by 0.1 eV, or by 0.3 for an early metal's d and 0.7 for a metal's p."}, "notes": ["Our DFT code projects the states on free atoms' orbitals, made orthogonal by Löwdin's method, and our own script averages over energy, so counts and shares are approximate.", "A shell's centre is the mean energy of the middle 80% of its filled states, over all its element's atoms, and its marks are the means around their 10% and 90% points. Its count includes its share of the bonds, so a formally empty shell has one too.", "Energies are from the Fermi level, and states are counted down to −12 eV, or −17 for Hf 5d. A shell may have gaps between its marks, so its centre is a mean and needn't be a level. Weight in a distant band can pull a mark far out, and the centre too.", "Densities of states are of both spins, and are converged to about 5%, except beside narrow peaks and in dips. Those at the Fermi level are averaged over about 0.1 eV, so beside a steep edge they take in its tail.", "These states are calculated without spin–orbit coupling, which would split Hf 5d."], "caution": "Some of these results are doubtful; see the notes after them.", "values": {"filled_shells": {"Hf 5d": {"electrons_per_atom": 2.9, "centre_eV": -2.17, "lower_mark_eV": -5.6, "upper_mark_eV": -0.4}, "Cu 3d": {"electrons_per_atom": 9.6, "centre_eV": -3.93, "lower_mark_eV": -5.1, "upper_mark_eV": -2.4}}, "states_at_the_fermi_level_per_eV_per_atom": 0.21, "mean_states_per_eV_per_atom_in_ranges_from_the_fermi_level": {"−1.5 to 0 eV": 0.3, "−0.3 to 0 eV": 0.21, "0 to 0.3 eV": 0.17, "0 to 1.5 eV": 0.16}, "shares_at_the_fermi_level_percent": {"Hf 5d": 30, "Cu 3d": 6, "the rest": 64}, "states_at_the_fermi_level_per_eV_per_atom_of_its_element": {"Hf 5d": 0.58, "Cu 3d": 0.11}}, "structure": {"cell": {"a": 7.566, "c": 11.067}, "sites": [["Hf", "6c", 0, 0, 0.3439], ["Cu", "6c", 0, 0, 0.1049], ["Be", "9d", 0.5, 0, 0.5], ["Be", "18f", 0.2884, 0, 0], ["Be", "18h", 0.1653, 0.8347, 0.4907]], "relaxed_in": "r²SCAN", "starting_structure": "a calculated one from the Open Quantum Materials Database"}, "ground_state": {"method": "r²SCAN", "program": "our DFT code", "energy_above_hull_meV_per_atom": 3, "magnetic_order": "none"}, "notes_on_the_results": {"notes": ["Within 1.5 eV of the Fermi level the density of states, per eV and atom and averaged over about 0.1 eV, is highest (0.41) at the lower end of that range. Within 1.5 eV of the Fermi level it is lowest (0.11) at +0.90 eV.", "The rest of the states lies in shells that aren't named, such as most elements' outer s, or in no orbital, as between the atoms. At the Fermi level it is so large that the named shells are a poor description. Most metals' empty p shells aren't projected on, so their neighbours' counts and shares take in part of that weight."]}, "run_times": {"this_property": ["Our DFT code, r²SCAN single point with density of states (19 atoms, 7×7×7 k-mesh, 12×12×12 k-mesh for the density of states): 15 s on 16 vCPUs (AMD EPYC)."]}}